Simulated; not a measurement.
{"formula": "Sr2ZrSnO6", "space_group": "Fm-3m", "property": "surface energy and band edges", "of": {"face": "(1 1 1)", "termination": "half a plane of Sn, with SrO3 at 1.18 Å beneath it as cut"}, "method": {"name": "r²SCAN on a slab", "program": "dft"}, "notes": ["The cut leaves half of one plane on each side, and a face that ends in a whole plane can have very different values.", "The cut breaks 20.6 Sr–O (2.90 Å) and 10.3 Sn–O (2.04 Å) bonds per nm², for the two new faces together.", "The slab is bare and stoichiometric. A learned potential (PET-OMat) chose its cut and starting positions, from which r²SCAN relaxed it, with its middle held.", "The values leave out spin–orbit coupling.", "The remaining notes are on the crystal's structure and ground state.", "The gap in r²SCAN is typically 20 to 30% too narrow, by our tests."], "caution": "Some of these results are doubtful; see the notes after them.", "values": {"surface_energy_J_per_m2": null, "ionisation_energy_eV": null, "electron_affinity_eV": null}, "structure": {"cell": {"a": 8.204}, "sites": [["Sr", "8c", 0.25, 0.25, 0.25], ["Zr", "4a", 0, 0, 0], ["Sn", "4b", 0.5, 0.5, 0.5], ["O", "24e", 0.2518, 0, 0]], "relaxed_in": "r²SCAN", "starting_structure": "a calculated one from the Materials Project", "slab": {"atoms": 60, "thickness_A": 14.2, "surface_cell": {"a": 5.8, "b": 10.05, "gamma": 90.0}}}, "ground_state": {"method": "r²SCAN", "program": "dft", "energy_above_hull_meV_per_atom": 33, "magnetic_order": "none"}, "notes_on_the_results": {"notes": ["More than 3.5 Å below the face, neighbouring atoms move 0.5 Å against each other as the slab relaxes, so it may no longer be a piece of this crystal. So its figures are unreliable, and none is given as a value.", "The remaining notes are on the crystal's structure and ground state.", "The crystal lies 33 meV per atom above another structure of this formula, one from Alexandria in space group P2_1/c."], "on_the_method": {"known_error": "None applies, since it gives no value."}}, "run_times": {"this_property": ["The learned potential PET-OMat, first guess at the structure, which DFT may not use (10 atoms): 8 s on 4 vCPUs (AMD EPYC).", "The learned potential PET-OMat, screening and relaxations of candidate slabs, 4 runs (at most 128 atoms): from 1.9 min (1 face) to 3.9 min (8 faces) on 16 vCPUs, summing to 11 min.", "r²SCAN single point, 16 runs: from 11 s (50 atoms, 16 k-points, cell with vacuum) to 12 min (80 atoms, 60 k-points, cell with vacuum) on 16 vCPUs, summing to 33 min.", "r²SCAN single point, 9 runs: from 11 s (10 atoms, 96 k-points) to 3.0 min (10 atoms, 1,620 k-points) on 4 vCPUs (Intel Xeon), summing to 7.6 min.", "r²SCAN relaxation in a fixed cell, 6 runs (cell with vacuum): from 29 s (60 atoms, 6 k-points, 9 steps) to 7.8 min (100 atoms, 4 k-points, 17 steps) on 16 vCPUs, summing to 17 min.", "r²SCAN single point with band energies, 2 runs (cell with vacuum): 1.8 min (90 atoms, 6 k-points, bands at 17 k-points) and 2.4 min (160 atoms, 4 k-points, bands at 14 k-points) on 16 vCPUs.", "r²SCAN single point with band energies (10 atoms, 4×4×4 k-mesh, bands at 1 k-point): 12 s on 4 vCPUs (Intel Xeon).", "HSE06 single point with band energies (10 atoms, 4×4×4 k-mesh, bands at 1 k-point): 7 s on 16 vCPUs (AMD EPYC).", "HSE06 single point (60 atoms, 4 k-points, cell with vacuum): 1.7 min on 16 vCPUs (Intel Xeon).", "Together these used 18 vCPU-hours.", "These runs were for 8 cuts of its faces together."]}}